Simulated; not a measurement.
{"formula": "Mg2Pt3Al", "space_group": "P-3m1", "property": "relaxed structure and formation energy", "method": {"name": "r²SCAN", "program": "our DFT code", "known_error": "On alloys and other crystals with few anions or none in our tests, it missed measured formation enthalpies by 0.05 eV per atom and volumes by 1.5% on average. Its competing phases and elements may have used any of our builds. Put on one zero, their energies agreed within 0.13 meV per atom in nine of ten, but about one magnetic run in fifty ended in another state."}, "notes": ["A learned potential took the relaxation's first steps, and DFT finished it. No distortion of lower symmetry was looked for, except any that an order of spins or orbitals brings, so the crystal may be unstable against one.", "The values with spin–orbit coupling rest on a further run, with no atom moved. All the others leave it out. In our tests on six compounds, our DFT code and VASP differed by 0.01 eV per atom on average in the coupling's effect on the formation energy.", "The hull is built from a list of measured and predicted phases of these elements, in the same method. Most of those were relaxed by a learned potential and then loosely by DFT, which in a few left the potential's cell as it was.", "In our tests the cohesive energies of 22 transition metals missed by 0.4 eV per atom on average, and a compound carries its elements' errors in proportion.", "The states at the Fermi level are averaged over about 0.1 eV.", "A label such as Pt1 counts that element's sites, in the structure's order.", "The formation energy is relative to hcp Mg, fcc Pt and fcc Al."], "structure": {"cell": {"a": 4.395, "c": 5.39}, "sites": [["Mg", "2d", "1/3", "2/3", 0.1597], ["Pt", "1a", 0, 0, 0], ["Pt", "2d", "1/3", "2/3", 0.652], ["Al", "1b", 0, 0, 0.5]], "relaxed_in": "r²SCAN", "before_relaxation": {"source": "a calculated one from the Alexandria database", "space_group": "P-3m1", "cell": {"a": 4.426, "c": 5.446}, "sites": [["Mg", "2d", "1/3", "2/3", 0.1589], ["Pt", "1a", 0, 0, 0], ["Pt", "2d", "1/3", "2/3", 0.6525], ["Al", "1b", 0, 0, 0.5]]}}, "values": {"formation_energy_eV_per_atom": -0.953, "energy_above_hull_meV_per_atom": 43, "cohesive_energy_eV_per_atom": 4.96, "band_gap_eV": 0.0, "states_at_fermi_level_per_eV_per_atom": 0.37, "unenhanced_sommerfeld_coefficient_mJ_per_K2_per_mol_of_atoms": 0.86, "density_g_per_cm3": 12.17, "volume_Å3_per_atom": 15.03, "magnetic_order": "none", "formation_energy_with_spin_orbit_eV_per_atom": -0.913, "band_gap_with_spin_orbit_eV": 0.0, "states_at_fermi_level_with_spin_orbit_per_eV_per_atom": 0.38, "dimensions_of_bonding": 3, "is_polar": false, "nearest_neighbours_Å": {"Mg–Pt": 2.65, "Pt–Al": 2.67}, "neighbours": {"Mg": "8 Pt at 2.65 to 2.74 Å, 3 Mg at 3.07 Å and 3 Al at 3.13 Å", "Pt1": "6 Mg at 2.68 Å, 2 Al at 2.69 Å and 6 Pt at 3.16 Å", "Pt2": "5 Mg (1 at 2.65, 3 at 2.73 and 1 at 2.74 Å), 3 Al at 2.67 Å and 6 Pt (3 at 3.02 and 3 at 3.16 Å)", "Al": "8 Pt (6 at 2.67 and 2 at 2.69 Å) and 6 Mg at 3.13 Å"}, "lowest_mixture_of_other_formulas": [{"formula": "MgPt2Al", "space_group": "P4/mmm", "share_of_atoms": 0.5, "formation_energy_eV_per_atom": -1.027, "structure_is_from": "Alexandria"}, {"formula": "Mg5Pt6Al", "space_group": "Immm", "share_of_atoms": 0.5, "formation_energy_eV_per_atom": -0.958, "structure_is_from": "Alexandria"}], "energy_above_that_mixture_meV_per_atom": 39}, "notes_on_the_results": {"notes": ["The crystal lies 43 meV per atom above another structure of this formula, one from Alexandria in space group Cmmm. That structure has a formation energy of −0.996 eV per atom and 15.1 Å³ per atom, and is listed with 12 atoms in its primitive cell. On its own mesh of k-points, that structure's gap is zero in r²SCAN.", "No lower state came from starting with parallel spins."]}, "run_times": {"relaxation_and_ground_state": ["The learned potential PET-MAD, first guess at the structure, which DFT may not use (6 atoms): 11 s on 4 vCPUs (AMD EPYC).", "Our DFT code, r²SCAN single point, 5 runs (6 atoms): from 10 s (135 k-points, spin-polarised) to 23 s (972 k-points) on 4 vCPUs (Intel Xeon), summing to 74 s.", "Our DFT code, r²SCAN relaxation (6 atoms, 525 k-points, 4 steps): 12 s on 4 vCPUs (Intel Xeon).", "Our DFT code, r²SCAN single point with band energies (6 atoms, 486 k-points, bands at 231 k-points): 21 s on 4 vCPUs (Intel Xeon).", "Our DFT code, r²SCAN single point with density of states (6 atoms, 288 k-points, 2,304-point k-mesh for the density of states): 11 s on 4 vCPUs (Intel Xeon).", "Our DFT code, r²SCAN+SOC single point with density of states (6 atoms, 288 k-points, 2,304-point k-mesh for the density of states): 24 s on 16 vCPUs (Intel Xeon).", "Together these used 15 vCPU-minutes."]}}